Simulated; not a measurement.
{"formula": "Ru", "space_group": "Fm-3m", "property": "orbital make-up of the electronic states", "method": {"name": "r²SCAN, with Löwdin's projections of the states", "program": "our DFT code", "known_error": "In our tests on 61 crystals, our DFT code and VASP agreed within 0.05 eV on a centre and 1 point on a share nine times in ten, but another choice of orbitals often changes a share by 10 to 60% of itself, and typically moves a centre by 0.1 eV, or by 0.3 for an early metal's d and 0.7 for a metal's p."}, "notes": ["Our DFT code projects the states on free atoms' orbitals, made orthogonal by Löwdin's method, and our own script averages over energy, so counts and shares are approximate.", "A shell's centre is the mean energy of the middle 80% of its filled states, over all its element's atoms, and its marks are the means around their 10% and 90% points. Its count includes its share of the bonds, so a formally empty shell has one too.", "Energies are from the Fermi level, and states are counted down to −12 eV. A shell may have gaps between its marks, so its centre is a mean and needn't be a level. Weight in a distant band can pull a mark far out, and the centre too.", "Densities of states are of both spins, and are converged to about 5%, except beside narrow peaks and in dips. Those at the Fermi level are averaged over about 0.1 eV, so beside a steep edge they take in its tail.", "The rest of the states lies in shells that aren't named, such as most elements' outer s, or in no orbital, as between the atoms. Most metals' empty p shells aren't projected on, so their neighbours' counts and shares take in part of that weight.", "The remaining notes are on the crystal's structure and ground state.", "A real form can lie above another if it is made at high pressure or temperature. DFT can also misrank two forms, as r²SCAN puts rutile above anatase, and hcp Co above bcc."], "structure": {"cell": {"a": 3.785}, "sites": [["Ru", "4a", 0, 0, 0]], "relaxed_in": "r²SCAN", "starting_structure": "a calculated one from the Alexandria database"}, "values": {"filled_shells": {"Ru 4d": {"electrons_per_atom": 7.1, "centre_eV": -3.12, "lower_mark_eV": -5.6, "upper_mark_eV": -0.7}}, "states_at_the_fermi_level_per_eV_per_atom": 1.05, "mean_states_per_eV_per_atom_in_ranges_from_the_fermi_level": {"−1.5 to 0 eV": 1.12, "−0.3 to 0 eV": 1.05, "0 to 0.3 eV": 0.98, "0 to 1.5 eV": 1.01}, "shares_at_the_fermi_level_percent": {"Ru 4d": 94, "the rest": 6}, "states_at_the_fermi_level_per_eV_per_atom_of_its_element": {"Ru 4d": 0.99}}, "ground_state": {"method": "r²SCAN", "program": "our DFT code", "energy_above_hull_meV_per_atom": 124, "magnetic_order": "none"}, "notes_on_the_results": {"notes": ["Within 1.5 eV of the Fermi level the density of states, per eV and atom and averaged over about 0.1 eV, is highest (1.47) at the upper end of that range. Within 1.5 eV of the Fermi level it is lowest (0.92) at +0.65 eV.", "The remaining notes are on the crystal's structure and ground state.", "Another structure of this formula, a measured one (COD 9017842) in space group P6_3/mmc, lies 122 meV per atom below the crystal."]}, "run_times": {"this_property": ["Our DFT code, r²SCAN single point with density of states (1 atom, 16×16×16 k-mesh, 30×30×30 k-mesh for the density of states): 4 s on 4 vCPUs (AMD EPYC)."]}}